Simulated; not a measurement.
{"subject": "Segregation of Cl to the coincidence interface of Mo(110) with N-terminated TiN(111)", "series": ["Guests at the coincidence interface of Mo(110) with N-terminated TiN(111), in which the guest changes", "Cl at the interfaces of Mo (bcc), in which the other material or the faces that meet changes"], "method": "Plane-wave PAW r²SCAN, at a cutoff of 510 eV, with no spin–orbit coupling, zero-point energy or entropy. The periodic cell has 174 sites and one guest for every 0.98 nm² of the interface, 7.7 Å from its images. Its size is fixed, and its second interface, whose atoms are held, is 12.5 Å away across the Mo. The learned potential PET-MAD proposed forms at the interface from 102 starts. r²SCAN relaxed 9 of those forms, mostly the likeliest to be lowest. The perfect crystal, in a cell of 128 sites, was searched likewise. The starts had the guest both on sites and in holes, and an atom that it replaces goes to the perfect crystal. A guest beside a vacancy wasn't tried, and a large one may lie lower there. Nor was it tried on the sites of the TiN or inside that, where it may lie lower. Relaxations ran to 0.015 eV/Å, looser than the program's default, on 4 k-points with a Gaussian smearing of 0.25 eV. Each energy is a single point on 27 k-points, at a smearing of 0.15 eV, with a search for lower electronic states, extrapolated to no smearing. In those the program solves a few k-points and interpolates to the rest, which isn't its default, and the search's trials take a coarser mesh. The other cells' meshes are about as dense. The other methods are such single points on r²SCAN's lowest structures, scaled to their own volume of Mo: PBEsol (480 eV, lengths × 0.9932) and RPBE (480 eV, lengths × 1.008). Neighbours are an element's atoms up to 1.25 times as far as its nearest. A segregation energy is a form's energy less that of the guest's lowest form in the perfect crystal, so a negative one means that the interface binds it. Whether the guest would dissolve or precipitate isn't tested.", "known_errors": "In our tests on 6 cases at interfaces, twice the area moved the lowest segregation energy by 0.04 eV on average (8% of the mean size, and at most 0.11 eV), and the change in the work of separation by 0.07 eV on average (8% of the mean size, and at most 0.18 eV). Harder searches on other potentials found a form over 0.05 eV lower, in the bulk or at the interface, in none of 20 random cases, and on the faces in 4 of 20. None of those tests had a compound wire or SiO2. ", "lab_check": "Too few measurements could be compared to pass or fail our segregation energies at interfaces. Against the only one, a loosely measured enthalpy at Al's interface with Al₂O₃, r²SCAN bound the guest too weakly, by 57% of the measured size.", "clean_interface": {"method": "r²SCAN", "surface_cells_of_wire_and_partner": [14, 13], "angle_between_their_shortest_lattice_vectors_deg": 0.8, "wire_strain_percent": 0, "partner_principal_strains_percent": [0.2, -2.7], "wire_thickness_A": 12.5, "partner_thickness_A": 8.9, "wire_atoms_in_a_full_layer": 14, "wire_atoms_added_at_the_interface": -1, "wires_outer_layers": [{"atoms": 13, "spacing_from_the_partners_first_layer_A": 1.27}], "pairs_across_the_interface": {"Mo-N": {"shortest_A": 2.07, "within_2.7_A": {"pairs_per_nm2": 39.7, "mean_A": 2.13}}, "Mo-Ti": {"shortest_A": 2.92, "within_3.77_A": {"pairs_per_nm2": 39.7, "mean_A": 3.05}}}, "work_of_separation_J_m2": 5.24, "parted_face": "The faces keep the interface's own arrangement or number of atoms, so they aren't both perfect.", "work_of_adhesion_against_a_perfect_face_J_m2": 4.75, "work_of_parting_one_layer_within_the_wire_J_m2": 5.84, "found_by": "learned potentials' searches over translations and the number of the wire's atoms, with the lowest forms relaxed in r²SCAN. The orientation and termination were chosen, and the interface was kept sharp."}, "in_the_perfect_crystal": [{"form": "in place of Mo", "r²SCAN": {"site_without_the_guest": {"neighbours": "14 Mo at a mean 2.91 Å", "Voronoi_volume_A3": 15.6}, "guest_off_that_site_A": 0.47, "guest_to_neighbours_A": {"Mo": [2.49, 2.49, 2.49, 2.49, 2.77, 3.04, 3.05, 3.05, 3.05]}, "guest_Voronoi_volume_A3": 15.7, "largest_move_of_the_host_A": 0.09, "guest_Bader_charge_e": -0.8}}], "at_the_interface": [{"form": "in place of Mo, 1.3 Å from the plane", "such_places_per_nm2": 1.02, "r²SCAN": {"site_without_the_guest": {"neighbours": "3 N at a mean 2.12 Å and 8 Mo at a mean 2.91 Å", "Voronoi_volume_A3": 13.6}, "guest_off_that_site_A": 0.95, "guest_to_neighbours_A": {"Mo": [2.36, 2.38, 2.5, 2.56, 2.63], "N": [2.62, 2.65, 3.0, 3.26]}, "guest_Voronoi_volume_A3": 14.8, "largest_move_of_the_host_A": 0.19, "guest_Bader_charge_e": -0.73, "segregation_energy_eV": -1.74}}, {"form": "in place of Mo, 1.3 Å from the plane", "such_places_per_nm2": 1.02, "r²SCAN": {"site_without_the_guest": {"neighbours": "3 N at a mean 2.12 Å and 8 Mo at a mean 2.91 Å", "Voronoi_volume_A3": 13.5}, "guest_off_that_site_A": 0.96, "guest_to_neighbours_A": {"Mo": [2.34, 2.37, 2.51, 2.57, 2.68], "N": [2.59, 2.65, 2.99]}, "guest_Voronoi_volume_A3": 14.8, "largest_move_of_the_host_A": 0.19, "guest_Bader_charge_e": -0.72, "segregation_energy_eV": -1.74}}, {"form": "in place of Mo, 1.2 Å from the plane", "such_places_per_nm2": 1.02, "r²SCAN": {"site_without_the_guest": {"neighbours": "3 N at a mean 2.12 Å and 9 Mo at a mean 2.94 Å", "Voronoi_volume_A3": 13.5}, "guest_off_that_site_A": 0.86, "guest_to_neighbours_A": {"Mo": [2.32, 2.35, 2.53, 2.57], "N": [2.55, 2.6, 2.91]}, "guest_Voronoi_volume_A3": 14.9, "largest_move_of_the_host_A": 0.21, "guest_Bader_charge_e": -0.7, "segregation_energy_eV": -1.65}}, {"form": "in place of Mo, 1.4 Å from the plane", "such_places_per_nm2": 1.02, "r²SCAN": {"site_without_the_guest": {"neighbours": "3 N at a mean 2.12 Å and 9 Mo at a mean 2.95 Å", "Voronoi_volume_A3": 13.5}, "guest_off_that_site_A": 0.88, "guest_to_neighbours_A": {"Mo": [2.35, 2.37, 2.49, 2.53, 2.79], "N": [2.63, 2.67, 2.95]}, "guest_Voronoi_volume_A3": 14.8, "largest_move_of_the_host_A": 0.21, "guest_Bader_charge_e": -0.73, "segregation_energy_eV": -1.64}}, {"form": "in place of Mo, 1.2 Å from the plane", "such_places_per_nm2": 1.02, "r²SCAN": {"site_without_the_guest": {"neighbours": "3 N at a mean 2.12 Å and 9 Mo at a mean 2.93 Å", "Voronoi_volume_A3": 13.4}, "guest_off_that_site_A": 0.82, "guest_to_neighbours_A": {"Mo": [2.31, 2.34, 2.56, 2.56], "N": [2.54, 2.59, 2.88]}, "guest_Voronoi_volume_A3": 14.9, "largest_move_of_the_host_A": 0.22, "guest_Bader_charge_e": -0.69, "segregation_energy_eV": -1.52}}, {"form": "in place of Mo, 1.4 Å from the plane", "such_places_per_nm2": 1.02, "r²SCAN": {"site_without_the_guest": {"neighbours": "3 N at a mean 2.13 Å and 9 Mo at a mean 2.94 Å", "Voronoi_volume_A3": 13.4}, "guest_off_that_site_A": 0.84, "guest_to_neighbours_A": {"Mo": [2.35, 2.35, 2.43, 2.59], "N": [2.59, 2.75, 2.88]}, "guest_Voronoi_volume_A3": 14.7, "largest_move_of_the_host_A": 0.22, "guest_Bader_charge_e": -0.72, "segregation_energy_eV": -1.48}}, {"form": "in place of Mo, 1.3 Å from the plane (the tightest site)", "such_places_per_nm2": 1.02, "r²SCAN": {"site_without_the_guest": {"neighbours": "3 N at a mean 2.13 Å and 10 Mo at a mean 2.96 Å", "Voronoi_volume_A3": 13.3}, "guest_off_that_site_A": 0.95, "guest_to_neighbours_A": {"Mo": [2.33, 2.36, 2.5, 2.52, 2.57], "N": [2.59, 2.63, 3.06]}, "guest_Voronoi_volume_A3": 14.3, "largest_move_of_the_host_A": 0.18, "guest_Bader_charge_e": -0.74, "segregation_energy_eV": -0.92}}, {"form": "in place of Mo, 2.8 Å from the plane (the roomiest site)", "such_places_per_nm2": 1.02, "r²SCAN": {"site_without_the_guest": {"neighbours": "12 Mo at a mean 2.89 Å and 3 N at a mean 4.04 Å", "Voronoi_volume_A3": 16.3}, "guest_off_that_site_A": 0.66, "guest_to_neighbours_A": {"Mo": [2.4, 2.44, 2.45, 2.61, 2.65]}, "guest_Voronoi_volume_A3": 16.4, "largest_move_of_the_host_A": 0.14, "guest_Bader_charge_e": -0.81, "segregation_energy_eV": -0.63}}], "lowest_form": {"segregation_energy_eV": {"r²SCAN": -1.74, "PBEsol": -1.03, "RPBE": -1.43}, "agreement": "The methods agree on the sign. In r²SCAN, PBEsol and RPBE the interface binds the guest. They span 0.71 eV, or 41% of the largest."}, "cohesion": {"method": "The cell is parted between its two materials by 13 Å of vacuum, with a dipole correction, and relaxed. The change in the work of separation is the guest's energy on the faces less that in its lowest form at the interface (Rice and Wang's measure), so a positive one strengthens it and a negative one embrittles it. This is ideal brittle parting, with no plasticity, and it matters only as far as the guest gathers there. r²SCAN relaxed 10 forms on the faces, all but one from the potential. Some places that would also draw an added Mo atom out of the perfect crystal aren't counted for an added guest. The two materials stay joined at the cell's second interface.", "lab_check": "This sort missed its lab check, of the sign of a guest's effect on adhesion. With the guest in the lowest form that counted on either face, r²SCAN (in some cases r²SCAN+rVV10) had the right sign in 12 of 13 cases where it lowers a measured adhesion, and in 6 of 11 where it raises one (3 of 11 before we found values on oxides' faces unsound, and stopped counting them). With the guest kept on the wire's face those were 9 of 13 and 9 of 11. Most of the measurements are loose, and a bare face can be far more reactive than a real one.", "doubts": ["Some of these results are doubtful; see the notes after them."], "with_the_guest_on_the_face_of_the_wire": {"form": "added, 1.3 Å beyond the outermost plane of the face of Mo", "r²SCAN": {"guest_to_neighbours_A": {"Mo": [2.62, 2.63, 2.74]}, "largest_move_of_the_host_A": 0.1, "guest_Bader_charge_e": -0.71, "change_in_work_function_eV": 0.04, "segregation_energy_eV": -6.79}, "change_in_work_of_separation_eV_per_guest": {"r²SCAN": -5.04, "PBEsol": -5.05, "RPBE": -4.88}}, "with_the_guest_on_the_face_of_the_other_material": {"form": "added, on an atom of Ti that has come out through the N layer of the face of TiN", "r²SCAN": {"guest_to_neighbours_A": {"Ti": [2.2]}, "largest_move_of_the_host_A": 1.66, "guest_Bader_charge_e": -0.56, "change_in_work_function_eV": 0.07}}, "notes_on_the_results": {"doubts": ["So its faces are metastable, and the value of a guest that disturbs them is unsure by up to about 1.4 eV."]}}, "structure": {"about": "The lowest form at the interface, relaxed in r²SCAN, in Å, from the guest outwards. The interface is normal to z.", "cell": [[7.276, 2.573, 0.0], [-1.819, 12.863, 0.0], [-0.276, -3.55, 21.373]], "atoms": "Cl 0.00 0.00 0.00; Mo -1.24 1.12 -1.67; Mo -0.34 -1.65 -1.68; Mo 0.65 2.31 0.72; Mo 1.63 1.06 -1.67; N 1.06 -1.27 2.03; Mo 2.48 -0.46 0.74; N -0.73 1.51 2.05; N -1.98 -1.18 1.91; N 2.24 1.41 1.90; Ti 0.86 0.52 3.12; Mo 1.19 -3.01 0.68; Mo -2.29 2.28 0.71; Mo 2.40 -1.63 -1.64; Mo -1.83 -2.96 0.70; Mo -3.51 -0.45 0.76; Ti -0.51 -1.99 3.07; Ti -2.05 0.49 3.10; Mo -3.05 -1.58 -1.65; Mo 0.59 -0.26 -3.86; Mo 0.68 3.66 -1.65; N -0.36 -3.79 1.93; Mo -3.86 1.06 -1.62; N -3.65 1.37 1.98; N -0.57 -0.35 4.35; Mo -2.13 -0.25 -3.88; N 0.71 3.95 2.01; Mo -2.06 3.64 -1.63; Mo 0.56 -4.16 -1.60; Mo -0.31 2.32 -3.86; Ti 2.48 -2.09 3.20; Ti -0.70 3.10 3.29; Mo -0.78 4.77 0.70; Mo -1.24 -2.85 -3.86; N -2.20 3.95 2.03; Mo -2.18 -4.18 -1.62; N 2.38 -0.35 4.37; Ti 2.25 3.09 3.23; N 0.81 2.22 4.42; N 2.59 -3.82 1.98; Mo 1.50 -2.85 -3.86; Mo 4.08 -2.93 0.67; Mo 3.32 -0.27 -3.87; Ti -3.47 -2.05 3.13; Mo 2.42 2.33 -3.87; Mo 2.12 4.76 0.69; N 1.00 -2.93 4.38; N -3.32 -3.79 1.94; N -2.14 2.22 4.44; Mo -3.04 2.33 -3.88; Mo 3.31 -4.17 -1.59; N -1.94 -2.92 4.34; Mo -0.33 -5.53 0.66; N -3.51 -0.36 4.37; Ti 1.05 -4.65 3.22; Ti -3.62 3.06 3.26; Ti 0.94 -1.22 5.61; Ti -0.63 1.34 5.64; Ti -1.87 -4.64 3.19; Mo -3.66 4.76 0.69; Ti -2.01 -1.22 5.61; Mo 2.55 -5.54 0.68; Ti 2.31 1.33 5.62; Mo -0.34 -1.54 -6.06; Mo -1.24 1.04 -6.10; Mo -1.21 4.89 -3.87; Mo 1.47 1.04 -6.09; Mo -0.27 6.15 -1.60; Mo 4.22 -2.85 -3.85; Mo 1.52 4.89 -3.87; Ti 0.74 5.64 3.27; N -0.72 4.81 4.49; N 3.97 -2.95 4.42; Mo -0.32 -5.42 -3.85; Mo 2.39 -1.54 -6.06; N 1.09 -6.38 1.99; Ti -0.45 -3.79 5.64; Ti -3.58 1.34 5.66; Mo 2.49 6.18 -1.62; N 2.21 4.79 4.46; N 0.87 0.49 6.84; N -1.80 -6.38 1.98; Ti 3.99 -4.66 3.24; Ti 0.77 3.92 5.72; Mo -3.08 -1.53 -6.07; Mo -1.22 -6.71 -1.60; N -0.40 -5.50 4.43; N 2.17 6.48 1.99; Mo 0.61 3.61 -6.11; N -0.52 -2.06 6.81; N -2.07 0.49 6.87; Ti 2.49 -3.80 5.67; Ti -2.17 3.94 5.75; Mo 0.59 -4.13 -6.03; Mo -3.94 4.88 -3.86; Mo -2.11 3.60 -6.10; N 2.53 -5.51 4.45; N 2.43 -2.06 6.82; Ti -3.39 -3.79 5.62; N -0.67 3.06 6.95; Mo -2.15 -4.12 -6.05; Mo 3.32 3.61 -6.12; N 2.26 3.06 6.92; N -3.46 -2.07 6.81; Ti -0.36 -7.22 3.27; Mo 3.32 -4.13 -6.05; Ti -0.55 -0.38 8.08; Mo 0.59 -0.27 -8.32; N 1.02 -4.64 6.89; Mo 0.59 7.45 -3.84; Ti 2.39 -0.34 8.05; N -3.61 3.06 6.98; Ti 0.84 2.17 8.12; N -1.91 -4.63 6.86; Ti 0.96 -2.88 8.02; Mo -2.14 -0.27 -8.33; Ti 1.08 -6.37 5.72; Mo -0.30 6.16 -6.07; Ti -2.11 2.19 8.15; Mo -0.32 2.32 -8.39; Ti -1.86 -6.37 5.70; Ti -1.97 -2.89 8.03; Mo -1.23 -2.80 -8.22; Ti -3.50 -0.39 8.08; Mo 1.49 -2.82 -8.25; Mo 3.30 -0.25 -8.28; Ti 2.19 6.49 5.75; Mo 2.42 2.30 -8.36; Mo 2.43 6.17 -6.09; N 0.74 5.64 6.98; Mo -3.04 6.16 -6.06; Mo -3.07 2.34 -8.39; N 3.97 -4.65 6.95; N 0.93 -1.21 9.22; Ti 3.89 -2.88 8.05; N -1.82 -8.09 4.47; N -0.67 1.18 9.37; Ti -0.71 4.79 8.19; N -2.04 -1.27 9.22; N 2.31 1.24 9.26; Mo 4.22 -2.84 -8.24; Ti -0.46 -5.47 8.08; Ti 2.22 4.81 8.21; Mo -1.24 4.92 -8.35; Mo 1.49 4.92 -8.36; Mo -0.32 -5.42 -8.26; N -0.39 -7.22 6.99; N -0.43 -3.64 9.38; N -3.57 1.21 9.36; Ti 2.49 -5.48 8.14; N 0.85 3.75 9.41; N 2.44 -3.64 9.38; N -2.02 3.79 9.44; Mo -3.95 4.90 -8.35; N -3.39 -3.71 9.28; Mo -1.32 0.97 -10.55; Mo -0.30 -1.63 -10.57; Mo 1.39 0.89 -10.62; Mo 2.53 -1.64 -10.53; Mo 0.61 3.56 -10.51; Mo 0.58 7.45 -8.26; Mo -3.12 -1.64 -10.61; Mo 0.56 -4.12 -10.45; Mo 2.27 2.72 10.68; Mo -2.07 -4.01 -10.35; N 0.89 -6.18 9.47; N -1.98 -6.18 9.43; Mo -2.01 3.72 -10.66; Mo 3.28 3.56 -10.49; Ti -1.85 -8.08 8.24; N 3.88 -6.28 9.58; Mo -0.28 6.27 -10.64; Mo -3.17 6.34 -10.66; Mo 1.39 8.66 -10.43"}, "run_times": ["relaxations with the learned potential PET-MAD, which propose the guest's sites, 3 runs (128 to 174 atoms): 167 to 504 s each on 16 vCPUs (AMD EPYC).", "r²SCAN relaxation, 16 runs (128 to 175 atoms): 151 to 1,091 s each on 8 vCPUs (AMD EPYC, Intel Xeon).", "r²SCAN single point, with a search for lower electronic states, in the DFT code, 6 runs (128 to 175 atoms): 35 to 122 s each on one H200.", "PBEsol stresses of the perfect crystal, for its lattice, in the DFT code (1 atoms): 5 s on 16 vCPUs (AMD EPYC).", "PBEsol single point, with a search for lower electronic states, in the DFT code (128 atoms): 30 s on one H100.", "PBEsol single point, with a search for lower electronic states, in the DFT code (128 atoms): 269 s on 16 vCPUs (AMD EPYC).", "RPBE stresses of the perfect crystal, for its lattice, in the DFT code (1 atoms): 4 s on 16 vCPUs (AMD EPYC).", "RPBE single point, with a search for lower electronic states, in the DFT code (128 atoms): 21 s on one H100.", "RPBE single point, with a search for lower electronic states, in the DFT code (128 atoms): 164 s on 16 vCPUs (AMD EPYC).", "r²SCAN single point, with a search for lower electronic states, in the DFT code, 9 runs (174 atoms): 895 to 1,503 s each on 16 vCPUs (AMD EPYC).", "PBEsol single point, with a search for lower electronic states, in the DFT code, 6 runs (174 to 175 atoms): 30 to 35 s each on one H200.", "RPBE single point, with a search for lower electronic states, in the DFT code, 6 runs (174 to 175 atoms): 25 to 40 s each on one H200.", "r²SCAN relaxation, 13 runs (174 to 175 atoms): 17 to 36 s each on one H200.", "r²SCAN relaxation, 4 runs (174 to 175 atoms): 529 to 1,419 s each on 16 vCPUs (AMD EPYC, Intel Xeon).", "r²SCAN relaxation, 2 runs (174 to 175 atoms): 24 to 25 s each on one H100.", "r²SCAN single point, with a search for lower electronic states, in the DFT code, in which at least one calculation stopped for want of memory: 87 s on 16 vCPUs (AMD EPYC).", "r²SCAN single point, with a search for lower electronic states, in the DFT code (175 atoms): 2,100 s on 32 vCPUs (AMD EPYC 9755).", "PBEsol single point, with a search for lower electronic states, in the DFT code, in which at least one calculation stopped for want of memory: 436 s on 16 vCPUs (Intel Xeon).", "PBEsol single point, with a search for lower electronic states, in the DFT code (175 atoms): 724 s on 32 vCPUs (Intel Xeon).", "RPBE single point, with a search for lower electronic states, in the DFT code, in which at least one calculation stopped for want of memory: 127 s on 16 vCPUs (AMD EPYC).", "RPBE single point, with a search for lower electronic states, in the DFT code (175 atoms): 405 s on 32 vCPUs (AMD EPYC)."]}